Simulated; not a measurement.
{"conductor": "Re (hcp)", "space_group": "P6_3/mmc (194)", "shape": "a free-standing (10-11) film with both faces ending in Re that, as cut, lies 0.35 Å above the next layer", "atoms_in_the_bare_cut's_repeat": "Re4", "nominal_thickness_nm_at_r²SCAN's_lattice": 0.42, "series": ["The (10-11) films of Re (hcp) with both faces ending in Re that, as cut, lies 0.35 Å above the next layer"], "about": "The ballistic conductance counts the channels that are open along the current, with the atoms at rest. It's the most that this perfect periodic structure could pass, with ideal contacts, and isn't a resistivity: a real line conducts far less once it's longer than a mean free path, and roughness can scatter its surface's states most.", "method": "Plane-wave PAW DFT in VASP, in r²SCAN, PBEsol, RPBE and PBEsol+SOC, at 450 eV, with the datasets Re, about 15 Å of vacuum and no dipole correction. The structure is r²SCAN's, and in PBEsol and RPBE it's scaled evenly to that method's own bulk volume, without being relaxed again. PBEsol+SOC adds spin–orbit coupling to PBEsol's converged potential, without further self-consistency. The self-consistent run, which gives the work function, has a Gaussian smearing of 0.06 eV, and k-points that span 60 Å or more. In its fixed potential we took the bands and their slopes at 1226 k-points in r²SCAN, on a mesh that is 3 times as fine near the Fermi level. Our own script then continued each level linearly across its cell of that mesh, found the chemical potential at 300 K, and averaged the number of open channels over the electrons' energies. The bulk's values are calculated likewise, along the same direction. The nominal thickness is that of a layer that holds the conductor's atoms at the bulk's mean volume for an atom. The excess energy is at 0 K, over as much of the bulk crystal as its atoms make. 1 fΩ m² is 10⁻¹⁵ Ω m², and one quantum is 77.5 µS.", "structure_found_by": "It's a flat cut through the crystal. It keeps r²SCAN's bulk lattice along its plane, in the shortest repeat. PBEsol relaxed all its atoms, both as cut and from a shaken start with no symmetry. The shaken one ended no lower, to within 4 meV, so r²SCAN then relaxed the other. Longer repeats and other packings weren't searched, so it needn't be the lowest form, and a real film might reconstruct or break up. r²SCAN's relaxation has 0.1 eV of smearing, and k-points that span 40 Å or more. With those it also tried a start with parallel moments and one with mixed signs. No moment of 0.1 μB stayed that lowers the cell by 3 meV, so the final runs start with no spin.", "tests": "Our sums gave free electrons' exact conductance within 1% in one, two and three dimensions, but they can miscount at a node or a small gap, usually upwards, unless the mesh there is very fine. Several metals' bulk conductances are within about 1% of those that a second code, our DFT code, gave by another method, and CoSi's and CuAl2's within 3%. A finer mesh moved most tested bulks' by at most about 1%. In seven films, of Cu, Ru, Mo, NiAl, MoP, CoSi and NbAs, a cutoff of 600 eV, 5 Å more vacuum, denser k-points or a finer mesh for the bands moved r²SCAN's conductance by at most 1.1%, its excess energy by 0.4% and its work function by 0.03 eV (0.7%). ", "lab_check": "The conductance hasn't been checked against measurements. The work functions missed our check, on 24 clean faces of ten elements, in films of 1.5 nm or more, against Derry, Kern and Worth's recommended values (as arXiv:1902.07811 quotes them). On average r²SCAN's were 0.28 eV (5.9%) off, PBEsol's 0.20 eV (4.2%) and RPBE's 0.41 eV (8.7%), mostly too low, where our mark was 5%. Their changes between faces were 38 to 43% off, against a mark of 35%, though about 89% had the right sign.", "doubts": ["Some of these results are doubtful; see the notes after them."], "results": {"r²SCAN": {"ballistic_conductance_along": {"[1-210]": {"in_quanta_of_2e2_over_h_per_nm_of_width": 6.53, "per_area_of_the_cross_section_per_fOhm_m2": 1.2, "the_bulk's_per_fOhm_m2": 1.11, "over_the_bulk's": 1.08, "quanta_with_the_chemical_potential_shifted_by_eV": {"-0.2": 10.5, "-0.1": 8.96, "+0.1": 6.88, "+0.2": 9.23}, "conductivity_over_the_bulk's_if_all_states_had_one_lifetime": 0.778}, "[11-2-3]": {"in_quanta_of_2e2_over_h_per_nm_of_width": 4.57, "per_area_of_the_cross_section_per_fOhm_m2": 0.841, "the_bulk's_per_fOhm_m2": 1.4, "over_the_bulk's": 0.603, "quanta_with_the_chemical_potential_shifted_by_eV": {"-0.2": 7.14, "-0.1": 6.75, "+0.1": 4.31, "+0.2": 5.99}, "conductivity_over_the_bulk's_if_all_states_had_one_lifetime": 0.271}}, "density_of_states_at_the_chemical_potential_per_eV_and_atom_of_the_conductor": 0.993, "the_bulk's_density_of_states": 0.708, "work_function_eV": 4.83, "excess_energy_eV_per_atom": 1.516, "excess_energy_per_nominal_surface_J_m2": 3.48}, "PBEsol": {"lengths_scaled_by": 0.9967, "ballistic_conductance_along": {"[1-210]": {"in_quanta_of_2e2_over_h_per_nm_of_width": 7.92, "per_area_of_the_cross_section_per_fOhm_m2": 1.46, "the_bulk's_per_fOhm_m2": 1.16, "over_the_bulk's": 1.26, "quanta_with_the_chemical_potential_shifted_by_eV": {"-0.2": 10.3, "-0.1": 9.07, "+0.1": 9.02, "+0.2": 9.98}, "conductivity_over_the_bulk's_if_all_states_had_one_lifetime": 0.876}, "[11-2-3]": {"in_quanta_of_2e2_over_h_per_nm_of_width": 5.29, "per_area_of_the_cross_section_per_fOhm_m2": 0.976, "the_bulk's_per_fOhm_m2": 1.43, "over_the_bulk's": 0.685, "quanta_with_the_chemical_potential_shifted_by_eV": {"-0.2": 6.73, "-0.1": 6.58, "+0.1": 5.79, "+0.2": 6.52}, "conductivity_over_the_bulk's_if_all_states_had_one_lifetime": 0.293}}, "density_of_states_at_the_chemical_potential_per_eV_and_atom_of_the_conductor": 1.25, "the_bulk's_density_of_states": 0.742, "work_function_eV": 4.92, "excess_energy_eV_per_atom": 1.585, "excess_energy_per_nominal_surface_J_m2": 3.66}, "RPBE": {"lengths_scaled_by": 1.0086, "ballistic_conductance_along": {"[1-210]": {"in_quanta_of_2e2_over_h_per_nm_of_width": 7.27, "per_area_of_the_cross_section_per_fOhm_m2": 1.33, "the_bulk's_per_fOhm_m2": 1.1, "over_the_bulk's": 1.2, "quanta_with_the_chemical_potential_shifted_by_eV": {"-0.2": 10.6, "-0.1": 9.06, "+0.1": 7.94, "+0.2": 9.56}, "conductivity_over_the_bulk's_if_all_states_had_one_lifetime": 0.828}, "[11-2-3]": {"in_quanta_of_2e2_over_h_per_nm_of_width": 4.93, "per_area_of_the_cross_section_per_fOhm_m2": 0.9, "the_bulk's_per_fOhm_m2": 1.38, "over_the_bulk's": 0.652, "quanta_with_the_chemical_potential_shifted_by_eV": {"-0.2": 6.76, "-0.1": 6.67, "+0.1": 4.93, "+0.2": 6.12}, "conductivity_over_the_bulk's_if_all_states_had_one_lifetime": 0.277}}, "density_of_states_at_the_chemical_potential_per_eV_and_atom_of_the_conductor": 1.25, "the_bulk's_density_of_states": 0.775, "work_function_eV": 4.65, "excess_energy_eV_per_atom": 1.365, "excess_energy_per_nominal_surface_J_m2": 3.08}, "PBEsol+SOC": {"lengths_scaled_by": 0.9967, "ballistic_conductance_along": {"[1-210]": {"in_quanta_of_2e2_over_h_per_nm_of_width": 6.22, "per_area_of_the_cross_section_per_fOhm_m2": 1.15, "the_bulk's_per_fOhm_m2": 0.973, "over_the_bulk's": 1.18, "quanta_with_the_chemical_potential_shifted_by_eV": {"-0.2": 8.08, "-0.1": 7.78, "+0.1": 6.21, "+0.2": 7.75}, "conductivity_over_the_bulk's_if_all_states_had_one_lifetime": 0.836}, "[11-2-3]": {"in_quanta_of_2e2_over_h_per_nm_of_width": 3.06, "per_area_of_the_cross_section_per_fOhm_m2": 0.565, "the_bulk's_per_fOhm_m2": 0.987, "over_the_bulk's": 0.572, "quanta_with_the_chemical_potential_shifted_by_eV": {"-0.2": 5.12, "-0.1": 4.66, "+0.1": 3.03, "+0.2": 4.47}, "conductivity_over_the_bulk's_if_all_states_had_one_lifetime": 0.193}}, "density_of_states_at_the_chemical_potential_per_eV_and_atom_of_the_conductor": 1.03, "the_bulk's_density_of_states": 0.667}}, "agreement_on_the_conductance_per_area": {"[1-210]": {"range_across_methods_as_percent_of_their_mean": 24, "it_is": "above the bulk's in every method"}, "[11-2-3]": {"range_across_methods_as_percent_of_their_mean": 50, "it_is": "below the bulk's in every method"}}, "inside_the_film": {"about": "In r²SCAN. The shares of the conductance along [1-210] weigh each state by its projections on the atoms' spheres, which favour d orbitals.", "layers": 4, "spacings_of_the_top_layers_in_the_bulk_and_here_A": [[0.351, 0.273], [1.755, 1.627], [0.351, 0.273]], "percent_of_the_conductance_by_layer_from_the_top": [["Re", 27.3], ["Re", 22.7], ["Re", 22.7], ["Re", 27.3]]}, "structure_in_r²SCAN": {"repeat_A": [[2.7583, 0.0, 0.0], [1.3791, 5.0611, 0.0]], "currents'_directions": {"[1-210]": [1.0, 0.0, 0.0], "[11-2-3]": [0.263, -0.965, 0.0]}, "atoms_A": [["Re", 2.758, 6.451, 7.663], ["Re", 2.758, 3.744, 7.936], ["Re", 4.137, 5.251, 9.564], ["Re", 1.379, 2.543, 9.837]]}, "notes_on_the_results": {"doubts": ["In PBEsol+SOC the conductance changes by over half within 0.1 eV of the chemical potential, so a small error in the levels would move it much."]}, "run_times": ["r²SCAN relaxation of a bulk crystal, in VASP, 2 runs (2 atoms): 23 to 32 s each on 16 vCPUs (AMD EPYC).", "r²SCAN bands of a bulk crystal, in VASP (2 atoms): 216 s on 16 vCPUs (AMD EPYC).", "PBEsol relaxation of a bulk crystal, in VASP, 2 runs (2 atoms): 10 to 29 s each on 16 vCPUs (AMD EPYC).", "PBEsol bands of a bulk crystal, in VASP (2 atoms): 91 s on 16 vCPUs (Intel Xeon).", "RPBE relaxation of a bulk crystal, in VASP, 2 runs (2 atoms): 10 to 31 s each on 16 vCPUs (AMD EPYC, Intel Xeon).", "RPBE bands of a bulk crystal, in VASP (2 atoms): 67 s on 16 vCPUs (AMD EPYC).", "PBEsol bands with spin–orbit coupling of a bulk crystal, in VASP (2 atoms): 320 s on 16 vCPUs (Intel Xeon).", "PBEsol relaxation of a film, in VASP, 2 runs (4 atoms): 67 to 145 s each on 16 vCPUs (Intel Xeon).", "r²SCAN relaxation of a film, in VASP (4 atoms): 287 s on 16 vCPUs (Intel Xeon).", "r²SCAN single point of a film, in VASP, 2 runs (4 atoms): 289 to 291 s each on 16 vCPUs (AMD EPYC).", "r²SCAN bands of a film, in VASP (4 atoms): 3,387 s on 16 vCPUs (AMD EPYC).", "r²SCAN single point of a bulk crystal, in VASP (2 atoms): 334 s on 16 vCPUs (AMD EPYC).", "PBEsol bands of a film, in VASP (4 atoms): 1,766 s on 16 vCPUs (Intel Xeon).", "PBEsol single point of a bulk crystal, in VASP (2 atoms): 281 s on 16 vCPUs (AMD EPYC).", "RPBE bands of a film, in VASP (4 atoms): 1,922 s on 16 vCPUs (Intel Xeon).", "RPBE single point of a bulk crystal, in VASP (2 atoms): 279 s on 16 vCPUs (Intel Xeon).", "PBEsol bands with spin–orbit coupling of a film, in VASP (4 atoms): 8,488 s on 16 vCPUs (Intel Xeon)."]}